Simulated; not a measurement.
{"formula": "Ba(OH)I", "space_group": "Pnma", "property": "point defect", "of": {"defect": "Sm on Ba's site"}, "method": {"name": "HSE06 supercell at one k-point, with the atoms held where r²SCAN+rVV10 left them after a search in PBEsol, and corrected for its size, with the 4f electrons of Sm held in the core, as many as Sm³⁺ has", "program": "VASP 6.6.1, with our DFT code for the band gap and the permittivities, and pydefect 0.10.1 for the correction", "known_error": "This sort of defect wasn't checked systematically, but donors' levels deeper than 0.1 eV were 0.3 eV from measured ones on average, and anion vacancies' 0.5 eV; any level at which the 4f shell of Sm gains or loses an electron is missing, and so is any charge that needs one."}, "notes": ["Charges from +1 to −3 were calculated, in a supercell of 64 atoms whose images lie 12.0 Å apart. There, at one mean-value k-point, away from Γ, VASP relaxed 20 defect structures with PBEsol, and then, with r²SCAN+rVV10, the best at each charge that the defect held. A relaxation stops, often at its first step in the second functional, once it is predicted to gain under 4 meV more in the first or 8 meV in the second, and that gain is counted. One that runs out of steps may have up to 50 meV left. The size correction (after Kumagai and Oba) uses a static permittivity of 7.2 to 9.9 by axis.", "The 4f electrons of Sm are held in the core, so any band edge, level or trapping that they would bring is left out.", "This Sm has its usual valence at a charge of +1, so at −1 the last electrons may be trapped on the host's atoms beside it. Only the nearest neighbours are listed, so longer bonds may be left out.", "The remaining notes are on the crystal's structure and ground state.", "The gap in r²SCAN+rVV10 is typically 20 to 30% too narrow, by our tests.", "With spin–orbit coupling a gap in r²SCAN+rVV10 is usually too narrow, so it needn't be nearer the real one than the gap without."], "caution": "Some of these results are doubtful; see the notes after them.", "values": {"host_band_gap_eV": 5.27, "stable_charges": [1, -1], "transition_levels": [{"charges": "+1/-1", "above_valence_band_eV": 4.23, "below_conduction_band_eV": 1.04}]}, "structure": {"cell": {"a": 7.981, "b": 4.481, "c": 11.002}, "sites": [["Ba", "4c", 0.1884, 0.25, 0.0813], ["O", "4c", 0.3676, 0.25, 0.4646], ["H", "4c", 0.285, 0.25, 0.4005], ["I", "4c", 0.4695, 0.25, 0.8195]], "relaxed_in": "r²SCAN+rVV10", "starting_structure": "a calculated one from the Materials Project"}, "ground_state": {"method": "r²SCAN+rVV10", "program": "our DFT code", "energy_above_hull_meV_per_atom": 0, "magnetic_order": "none"}, "notes_on_the_results": {"notes": ["VASP then ran HSE06 on five of the defect's structures and on the perfect cell, with the atoms held. Those are the states that were stable in r²SCAN or might become so, and the hybrid hasn't tested any other charge. The valence-band top is the perfect cell's highest level, moved by r²SCAN's step from its k-point to the true top, and the gap of 5.3 eV is HSE06's by our DFT code. These values leave out spin–orbit coupling, which narrows the ground state's gap by 0.28 eV.", "As the Fermi level rises through the gap, the defect's charge goes from +1 to −1. (+1/−1) lies 4.23 eV above the valence-band top and 1.04 eV below the conduction-band bottom. It takes more than one electron at once (negative U), and there the charge 0 lies 0.35 eV higher.", "Counting from the valence-band top, the study from r²SCAN+rVV10's energies, in the same gap, has (+1/0) at 4.06 eV; (0/−1) unsettled at 4.28 eV. That study's energy at a charge of 0 isn't plain r²SCAN's, whose self-interaction tends to spread a carrier. The trapped electron's energy is taken from its orbital, as calculated in the same structure without that carrier. Not all of that study's levels are settled.", "At a charge of +1, it has 3 O at 2.27 Å, 2 H at 2.74 Å and 3 I at 3.45 to 3.49 Å, where Ba had 3 O at 2.62 Å, 2 H at 3.00 Å and 3 I at 3.66 Å. At a charge of −1, it has 3 O at 2.02 to 2.38 Å, 1 H at 2.80 Å and 3 I at 3.46 to 3.74 Å, where Ba had 3 O at 2.62 Å, 2 H at 3.00 Å and 3 I at 3.66 Å (of which 1 H is now 4.19 Å away), and lies 0.3 Å off the site, and one H atom has moved 1.5 Å away from the defect's site.", "With self-interaction taken out, the study in r²SCAN traps an electron 1.22 eV from the conduction-band bottom, at a charge of 0. Methods can differ by half an eV or more on such a carrier, even on one structure.", "HSE06 often makes so wide a gap too narrow, by a few tenths of an eV or, in the widest, by over 2 eV, so levels may lie further from one edge or both than is given, and one just inside the true gap may be missed."]}, "run_times": {"this_property": ["Our DFT code, r²SCAN single point, 2 runs (16 atoms): 10 s (30 k-points) and 23 s (108 k-points) on 4 vCPUs (AMD EPYC).", "Our DFT code, r²SCAN single point with band energies (16 atoms, 30 k-points, bands at 66 k-points): 23 s on 16 vCPUs (Intel Xeon).", "Our DFT code, r²SCAN single point with band energies, 2 runs (16 atoms, 30 k-points): 13 s (bands at 6 k-points) and 14 s (bands at 9 k-points) on 4 vCPUs (AMD EPYC).", "Our DFT code, HSE06 single point with band energies (16 atoms, 20 k-points, bands at 2 k-points): 66 s on 16 vCPUs (AMD EPYC).", "Our DFT code, r²SCAN single point with band energies (16 atoms, 72 k-points, bands at 4 k-points): 18 s on 4 vCPUs (Intel Xeon).", "Our DFT code, r²SCAN DFPT Γ-point phonons, permittivity and Born charges with their ground state (16 atoms, 30 k-points, further k-points of its own for the field's response): 44 s on 16 vCPUs (AMD EPYC).", "pydefect, finite-size charge corrections, 30 runs: 2 to 4 s each on 4 vCPUs, summing to 82 s.", "Its runs, timed or not, include those on the perfect crystal, and the semilocal search for the defect's structures."]}}